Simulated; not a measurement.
{"material": "amorphous Si₆₁Sr₂₁Al₁₈ oxynitride with 50% N", "family": "silicate glasses and oxynitrides", "design": {"base": "Si", "second": "Sr", "second_percent": 21, "third": "Al", "third_percent": 18, "fourth": null, "fourth_percent": 0, "nitrogen": 50}, "nominal_atomic_percent": {"Al": 7.63, "N": 28.81, "O": 28.81, "Si": 25.85, "Sr": 8.9}, "method": "One cell of this glass, which learned potentials quenched from the melt and DFT then relaxed. One cell's values scatter about the glass's. Springs kept the hot anions from pairing. So fast a quench leaves more disorder than a real glass has, and the composition may really crystallise or unmix. VASP then calculated the cells in r²SCAN+rVV10 at one k-point, without spin. A cell counts as relaxed if no force is over 0.15 eV/Å. A learned potential proposes how the ions follow a strain or a field, and directions in which it slides are pinned. That can leave one cell's modulus a fifth too high. The moduli are Voigt's averages, an upper bound. Neighbours are counted within 1.32 times the cation's usual distance to its three nearest anions, and their means are over the cations. The mean bond length averages each kind of bond's median. The formation energy is from the elements' crystals and molecules, whose runs had their own cutoff and k-meshes, with no correction. The electrons' responses are plain r²SCAN's. The spectrum is of independent electrons on a finer mesh, with the empty bands raised by HSE06's shift. Tauc's line is fitted where α is 30,000 to 200,000 per cm, and no gap is given where it ends well below the cells' lowest transitions. The index is at 633 nm, from ε∞ in a finite field, with that spectrum's dispersion.", "check_against_measurements": {"summary": "Against measurements on dense films and bulk glasses of oxides and oxynitrides, this method's mean error, and its root-mean-square error in a change, were: density 1% low and 5% (45 cases); Young's modulus 18% low and 21% (29 cases); index 1% high and 3% (34 cases); dielectric constant κ 3% low and 37% (76 cases); Tauc gap 13% low and 23% (31 cases, and 1 with no value). Over amorphous materials of all sorts, they were 1% high and 2% for 50 bond lengths, and 1% high and 13% for 53 coordination numbers. No formation energy or thermal conductivity was compared.", "properties": {"density": {"bar": "met", "least_change_taken_as_resolved": "12%"}, "Young's modulus": {"bar": "missed, with an error in a change of 21% (23% among films), against a bar of 11% and 64% for predicting no change", "least_change_taken_as_resolved": "26%"}, "refractive index": {"bar": "missed, with an error in a change of 4.1% among films, against a bar of 3.5% and 19% for predicting no change", "least_change_taken_as_resolved": "7%"}, "dielectric constant κ": {"bar": "missed, with an error in a change of 37% (45% among films), against a bar of 15% and 90% for predicting no change", "least_change_taken_as_resolved": "45%"}, "Tauc gap": {"bar": "missed, with an error in a change of 23%, against a bar of 9% and 39% for predicting no change", "least_change_taken_as_resolved": "26%"}, "mean bond length": {"bar": "missed, with an error in a change of 2.7% among films, against a bar of 2% and 22% for predicting no change", "least_change_taken_as_resolved": "4%"}, "mean coordination number": {"bar": "missed, with an error in a change of 13% (15% among films), against a bar of 10% and 69% for predicting no change", "least_change_taken_as_resolved": "17%"}}}, "atoms_in_the_cell": {"Al": 7, "N": 29, "O": 29, "Si": 26, "Sr": 10}, "density_g_per_cm3": 3.418, "youngs_modulus_gpa": 123.767, "mean_coordination": 4.837, "mean_bond_length_angstrom": 2.079, "formation_energy_ev_per_atom": -2.146, "static_dielectric_constant": 9.766, "refractive_index": 1.829, "tauc_gap_ev": 5.126, "bulk_modulus_gpa": 95.874, "shear_modulus_gpa": 48.164, "electronic_dielectric_constant": 3.265, "hse06_gap_between_levels_at_gamma_ev": 4.515, "failures": [], "structure_from_the_learned_potential": {"cubic_cell_side_angstrom": 10.906, "positions_angstrom": {"Al": [[6.704, 6.355, 7.232], [7.515, 4.143, 0.207], [0.799, 4.048, 9.337], [8.392, 2.363, 2.571], [0.836, 0.962, 5.867], [9.265, 10.063, 5.4], [9.505, 5.312, 1.636]], "N": [[8.635, 0.852, 5.917], [5.934, 1.79, 5.542], [0.744, 7.301, 10.41], [8.917, 0.486, 2.032], [10.756, 5.415, 8.672], [3.605, 5.138, 6.734], [8.737, 3.66, 6.564], [7.011, 7.667, 0.833], [8.93, 3.572, 1.301], [0.168, 10.227, 5.415], [1.998, 0.872, 4.356], [8.536, 6.162, 3.015], [2.803, 3.331, 5.288], [8.871, 9.047, 3.852], [4.983, 10.622, 4.313], [7.333, 1.877, 8.189], [6.374, 4.552, 7.687], [9.86, 8.685, 1.184], [8.954, 6.189, 10.862], [3.658, 0.299, 7.026], [10.879, 8.017, 7.745], [4.193, 5.23, 9.453], [6.655, 1.677, 2.567], [5.197, 0.564, 9.519], [4.377, 8.432, 1.837], [6.058, 3.243, 10.225], [1.709, 3.275, 7.913], [6.508, 7.652, 3.273], [8.353, 6.677, 8.013]], "O": [[1.863, 8.955, 1.135], [2.313, 6.884, 8.222], [7.491, 1.004, 10.812], [0.237, 2.362, 9.738], [9.512, 7.055, 5.466], [8.336, 8.913, 9.847], [4.269, 2.133, 3.333], [8.65, 9.146, 6.789], [5.089, 7.185, 7.651], [1.496, 4.553, 10.834], [0.675, 0.723, 7.634], [2.754, 6.508, 1.055], [1.88, 5.95, 4.756], [3.623, 8.494, 10.081], [0.254, 10.356, 2.724], [0.433, 10.104, 10.149], [6.266, 10.572, 6.868], [0.285, 5.803, 1.823], [7.032, 6.747, 5.519], [2.234, 9.08, 3.921], [2.605, 1.11, 9.356], [6.326, 10.147, 1.52], [10.86, 2.422, 5.51], [6.483, 5.076, 1.478], [8.771, 2.988, 4.104], [2.047, 2.943, 2.53], [4.301, 2.776, 8.018], [8.444, 4.18, 9.333], [4.381, 5.298, 3.998]], "Si": [[7.092, 6.467, 2.111], [3.244, 8.076, 0.673], [4.95, 0.222, 5.942], [3.175, 5.038, 5.027], [7.117, 1.074, 6.634], [6.449, 1.632, 9.703], [3.812, 6.171, 8.118], [0.71, 6.917, 8.726], [0.448, 8.863, 0.247], [3.107, 3.525, 6.988], [1.304, 1.788, 8.645], [8.098, 7.406, 4.271], [7.768, 3.554, 7.887], [7.303, 0.513, 1.472], [1.201, 10.289, 4.11], [1.269, 6.028, 0.554], [5.61, 1.282, 3.883], [5.267, 4.092, 8.934], [8.574, 7.921, 0.172], [9.567, 9.856, 2.478], [2.684, 2.334, 3.884], [4.03, 1.08, 8.482], [9.129, 5.729, 9.21], [9.384, 7.713, 7.042], [9.239, 2.414, 5.558], [6.019, 8.586, 1.898]], "Sr": [[9.432, 10.663, 8.74], [0.064, 4.844, 6.128], [4.035, 4.332, 1.316], [5.912, 9.009, 9.293], [0.207, 1.941, 1.238], [6.634, 4.332, 4.809], [4.337, 7.908, 4.445], [0.397, 7.448, 3.646], [3.51, 10.675, 2.24], [2.056, 9.501, 8.221]]}}, "structure_relaxed_by_dft": {"cubic_cell_side_angstrom": 10.899, "positions_angstrom": {"Al": [[6.694, 6.347, 7.223], [7.514, 4.121, 0.207], [0.781, 4.037, 9.332], [8.406, 2.372, 2.568], [0.825, 0.948, 5.862], [9.253, 10.053, 5.392], [9.504, 5.309, 1.63]], "N": [[8.636, 0.852, 5.915], [5.936, 1.789, 5.543], [0.749, 7.296, 10.402], [8.922, 0.496, 2.03], [10.744, 5.413, 8.659], [3.588, 5.139, 6.732], [8.738, 3.661, 6.566], [7.002, 7.676, 0.829], [8.941, 3.567, 1.288], [0.166, 10.2, 5.413], [1.985, 0.869, 4.348], [8.535, 6.159, 3.008], [2.811, 3.332, 5.277], [8.858, 9.043, 3.843], [4.997, 10.609, 4.309], [7.334, 1.873, 8.19], [6.368, 4.544, 7.68], [9.85, 8.675, 1.182], [8.947, 6.192, 10.854], [3.657, 0.298, 7.02], [10.859, 8.024, 7.751], [4.182, 5.23, 9.449], [6.662, 1.695, 2.576], [5.185, 0.569, 9.53], [4.374, 8.44, 1.843], [6.051, 3.244, 10.222], [1.701, 3.268, 7.907], [6.509, 7.649, 3.273], [8.343, 6.668, 8.007]], "O": [[1.859, 8.938, 1.141], [2.306, 6.896, 8.202], [7.48, 1.002, 10.811], [0.217, 2.351, 9.726], [9.506, 7.052, 5.461], [8.332, 8.916, 9.837], [4.262, 2.117, 3.327], [8.633, 9.141, 6.78], [5.088, 7.176, 7.645], [1.492, 4.548, 10.821], [0.67, 0.712, 7.628], [2.763, 6.496, 1.053], [1.888, 5.959, 4.737], [3.625, 8.48, 10.078], [0.256, 10.334, 2.724], [0.425, 10.105, 10.151], [6.268, 10.568, 6.876], [0.287, 5.811, 1.828], [7.03, 6.733, 5.511], [2.245, 9.067, 3.916], [2.597, 1.107, 9.352], [6.329, 10.152, 1.552], [10.864, 2.424, 5.525], [6.487, 5.073, 1.466], [8.778, 2.985, 4.106], [2.051, 2.942, 2.52], [4.289, 2.774, 8.018], [8.434, 4.182, 9.332], [4.394, 5.296, 3.994]], "Si": [[7.094, 6.467, 2.103], [3.247, 8.07, 0.683], [4.953, 0.221, 5.938], [3.18, 5.039, 5.023], [7.12, 1.078, 6.633], [6.442, 1.633, 9.7], [3.804, 6.173, 8.113], [0.705, 6.914, 8.718], [0.445, 8.852, 0.252], [3.097, 3.527, 6.983], [1.295, 1.784, 8.637], [8.089, 7.404, 4.262], [7.762, 3.551, 7.885], [7.301, 0.526, 1.482], [1.204, 10.274, 4.111], [1.272, 6.025, 0.554], [5.614, 1.282, 3.881], [5.263, 4.096, 8.933], [8.566, 7.918, 0.169], [9.556, 9.851, 2.47], [2.68, 2.326, 3.882], [4.025, 1.077, 8.479], [9.122, 5.73, 9.206], [9.368, 7.708, 7.041], [9.242, 2.416, 5.562], [6.018, 8.587, 1.904]], "Sr": [[9.426, 10.65, 8.718], [0.08, 4.852, 6.111], [4.046, 4.328, 1.32], [5.903, 9.006, 9.295], [0.225, 1.912, 1.229], [6.64, 4.333, 4.787], [4.334, 7.9, 4.447], [0.389, 7.456, 3.656], [3.492, 10.676, 2.24], [2.041, 9.501, 8.234]]}}, "run_times": ["melt and quench on the learned potential PET-MAD-S 1.6 (with VASP's single points, to correct its pressure), 6 runs (97 to 104 atoms): 7,585 to 8,582 s each on 4 vCPUs (AMD EPYC).", "r²SCAN+rVV10 relaxation in VASP, 6 runs (97 to 104 atoms): 243 to 421 s each on 16 vCPUs (AMD EPYC, Intel Xeon).", "r²SCAN response to a field in VASP, 4 runs (97 to 104 atoms): 1,049 to 1,570 s each on 16 vCPUs (AMD EPYC, Intel Xeon).", "r²SCAN+rVV10 force constants in VASP, 4 runs (97 to 104 atoms): 367 to 631 s each on 16 vCPUs (AMD EPYC, Intel Xeon).", "r²SCAN+rVV10 elastic constants in VASP, 6 runs (97 to 104 atoms): 564 to 1,156 s each on 16 vCPUs (AMD EPYC, Intel Xeon).", "HSE06 levels in VASP, 4 runs (97 to 104 atoms): 168 to 222 s each on 16 vCPUs (AMD EPYC).", "r²SCAN optical spectrum in VASP, 4 runs (97 to 104 atoms): 335 to 872 s each on 16 vCPUs (AMD EPYC, Intel Xeon)."]}